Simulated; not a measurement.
{"formula": "ErAc2ScO6", "space_group": "P2_1/c", "property": "band gap", "method": {"name": "HSE06, without phonons or spin–orbit coupling, but for the values that name the coupling", "program": "our DFT code"}, "notes": ["Real 4f levels can lie within the gap, and absorb light below it.", "The remaining notes are on the crystal's structure and ground state.", "Er is calculated as trivalent, with its 4f electrons held in the core, so their moment and levels are left out. Its PAW file is pslibrary's, regenerated with an added f projector that was set by agreement with VASP.", "The ground state's values with spin–orbit coupling are our DFT code's without it, plus the changes that VASP finds in r²SCAN, since our DFT code can't add it with our PAW files that hold 4f electrons in the core."], "structure": {"cell": {"a": 5.893, "b": 5.985, "c": 10.226, "beta": 124.99}, "sites": [["Er", "2a", 0, 0, 0], ["Sc", "2d", 0.5, 0, 0.5], ["Ac", "4e", 0.2602, 0.0405, 0.7501], ["O", "4e", 0.1622, 0.0313, 0.2564], ["O", "4e", 0.2637, 0.7015, 0.0499], ["O", "4e", 0.3507, 0.2124, 0.0512]], "relaxed_in": "r²SCAN", "starting_structure": "a calculated one from the Alexandria database"}, "values": {"band_gap_eV": 6.12, "gap_type": "direct", "valence_top_at": "Γ", "conduction_bottom_at": "Γ", "least_direct_gap_eV": 6.12, "band_gap_with_spin_orbit_eV": 6.06, "least_direct_gap_with_spin_orbit_eV": 6.06}, "ground_state": {"method": "r²SCAN", "program": "our DFT code", "energy_above_hull_meV_per_atom": 10, "band_gap_eV": 4.96, "band_gap_with_spin_orbit_eV": 4.9, "magnetic_order_without_4f_moments": "none"}, "notes_on_the_results": {"notes": ["The gap with spin–orbit coupling is HSE06's, less the 0.06 eV that the coupling takes from the gap in VASP's r²SCAN on this structure. That is only an estimate. The least direct gap with it is estimated in the same way. The coupling can't be added in our DFT code, since our PAW files with 4f electrons in the core are only scalar-relativistic."], "on_the_method": {"known_error": "In our tests on 19 crystals other than halides to which it gave over 6 eV, HSE06 missed the measured gap, mostly an edge of absorption, by 0.65 eV on average, and was usually too narrow."}}, "run_times": {"this_property": ["Our DFT code, HSE06 single point with band energies (20 atoms, 24 k-points, bands at 6 k-points): 6.8 min on 32 vCPUs (Intel Xeon)."]}}